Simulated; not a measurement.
{"property": "migration barrier of a dopant or an impurity", "host": "Ag", "host_structure": "fcc", "guest": "Mg", "defect": "Mg on a site of Ag, paired with a vacancy of Ag", "definition": "The highest point of the lowest path that was found on which the guest can travel without end in at least one direction, counted from the defect's lowest form (a form is a relaxed local minimum). As for diffusion in equilibrium, the path needn't pass through that form, though a guest that starts there has to get out of it first. Only paths on which the vacancy stays within 4.2 Å of the guest's site count, so the path has any way that the vacancy needs round the guest as well as their exchange. It leaves out the energy to form the vacancy.", "method": "Plane-wave PAW DFT in our DFT code, on the host's r²SCAN lattice, with the supercell fixed and all atoms free. Forms were relaxed from many starts and joined by climbing-image elastic bands, in r²SCAN at 420 eV, in 108 sites with 2×2×2 k-points. In all it took 7 relaxations and 9 bands in r²SCAN. r²SCAN's barrier is from single points on the deciding structures, at 520 eV with 4×4×4 k-points. It has no spin polarisation. There is no zero-point, thermal, spin–orbit or added dispersion term.", "known_errors": "r²SCAN missed 10 measured activation energies of solutes in Cu and Al by 0.23 eV on average (at worst 0.56 too low). No other host was checked. The search can miss a lower form or path. A second one, with other random starts and twice the effort, moved 3 of 97 barriers by over 0.1 eV. VASP, on the same structures, came within 0.02 eV of 18 r²SCAN barriers of closed-shell defects in hosts with a gap, on average, and 0.11 at worst.", "migration_barrier_eV": {"r2SCAN": 0.59}, "r2SCAN_barrier_is_for_travel": "in all three dimensions", "highest_hop_in_which_the_guest_moves": {"top_over_the_lowest_form_eV": {"r2SCAN": 0.41}, "top_over_its_own_lower_end_in_r2SCAN_as_relaxed_eV": 0.41}, "diffusion_by_thermal_vacancies": {"about": "The activation energy is the formation energy, less the binding (positive if they attract), plus the migration barrier, all in r²SCAN.", "r2SCAN_vacancy_formation_eV": 0.86, "r2SCAN_binding_of_the_lowest_pair_eV": 0.01, "r2SCAN_activation_energy_eV": 1.44}, "directions": {"about": "These are r²SCAN's as relaxed, and those by extent count from form A. Directions and planes are in the conventional cell, and stand for their equivalents, which together may span more dimensions than one path does. All but the lowest had a lighter search, and so are upper bounds.", "r2SCAN_barriers_by_extent_of_travel_eV": {"in all three dimensions": 0.56}}, "path": {"about": "Structures and energies here are r²SCAN's as relaxed, before the final single points, and energies count from form A. A letter stands for all of a form's copies by symmetry, and a hop may be taken either way. Up to five of the lowest forms are listed, with those on the path. Other atoms than those named may lie well off their sites.", "forms": {"A": {"r2SCAN_energy_eV": 0.0, "is": "Mg on a site of Ag, with a site of Ag empty 4.1 Å from its own. Nearest to the guest are 12 Ag at 2.89 to 2.90 Å."}, "B": {"r2SCAN_energy_eV": 0.0, "is": "Mg on a site of Ag, with a site of Ag empty 2.9 Å from its own. Nearest to the guest are 11 Ag at 2.85 to 2.97 Å."}}, "hops": [{"hop": 1, "between": ["B", "A"], "largest_moves": "Ag by 2.8 Å", "r2SCAN_energies_along_it_eV": [0.0, 0.11, 0.35, 0.56, 0.54, 0.35, 0.11, 0.0], "is_the_highest": true}, {"hop": 2, "between": ["B", "B"], "largest_moves": "Mg by 2.7 Å", "r2SCAN_energies_along_it_eV": [0.0, 0.08, 0.26, 0.41, 0.39, 0.26, 0.08, 0.0]}], "a_sequence_of_hops_that_repeats": [1, 2, 1], "at_the_highest_saddle": "Nearest to the guest are 12 Ag at 2.83 to 3.10 Å."}, "r2SCAN_as_relaxed_by_sites_in_the_supercell_eV": {"108": 0.56}, "structures": {"about": "The cells are the host's r²SCAN ones. The atoms are those within 4.5 Å of the guest, in Å from it, as r²SCAN relaxed them. The saddle needn't lie beside the lowest form.", "space_group": "Fm-3m (225)", "conventional_cell_ang": [[4.104, 0.0, 0.0], [0.0, 4.104, 0.0], [0.0, 0.0, 4.104]], "supercell_ang": [[0.0, -12.311, 0.0], [-12.311, 0.0, 0.0], [0.0, 0.0, -12.311]], "lowest_form": ["Mg 0.00 0.00 0.00", "Ag -0.01 2.05 -2.05", "Ag -0.01 -2.05 -2.05", "Ag -0.01 2.05 2.05", "Ag -0.01 -2.05 2.05", "Ag -2.07 -2.02 0.00", "Ag -2.07 0.00 -2.02", "Ag -2.07 0.00 2.02", "Ag -2.07 2.02 0.00", "Ag 2.05 -2.05 0.00", "Ag 2.05 0.00 -2.05", "Ag 2.05 0.00 2.05", "Ag 2.05 2.05 0.00", "Ag 0.00 0.00 -4.10", "Ag 0.00 0.00 4.10", "Ag 0.00 -4.10 0.00", "Ag 0.00 4.10 0.00", "Ag 4.12 0.00 0.00"], "highest_saddle": ["Mg 0.00 0.00 0.00", "Ag -2.00 -2.00 0.00", "Ag 0.08 1.96 2.06", "Ag 0.08 1.96 -2.06", "Ag 2.14 1.95 0.00", "Ag -1.90 -0.11 -2.22", "Ag -1.90 -0.11 2.22", "Ag 0.11 -2.13 -2.04", "Ag 0.11 -2.13 2.04", "Ag 2.15 -0.08 2.03", "Ag 2.15 -0.08 -2.03", "Ag 2.15 -2.11 0.00", "Ag -2.95 0.97 0.00", "Ag 0.07 3.96 0.00", "Ag 0.16 -0.09 4.15", "Ag 0.16 -0.09 -4.15", "Ag 0.09 -4.17 0.00", "Ag 4.24 -0.07 0.00"]}, "warnings_in_any_run_including_those_set_aside": {"cutoff_below_recommended": "The cutoff of 420 eV is below the recommended 500 eV."}, "run_times": ["a stretch of the search, which is many r²SCAN relaxations and elastic bands, in our DFT code (107 atoms): 4,950 s on 32 vCPUs (AMD EPYC).", "r²SCAN single point, at the higher cutoff and on the finer mesh, in our DFT code, 4 runs (107 atoms): 433 to 480 s each on 16 vCPUs (AMD EPYC).", "r²SCAN relaxation and single point of a cell without the pair, in our DFT code, 3 runs (107 to 108 atoms): 594 to 624 s each on 16 vCPUs (AMD EPYC)."]}